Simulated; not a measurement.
{"formula": "HgSe", "space_group": "F-43m", "property": "sound speeds, the Debye temperature, and rough estimates of the thermal conductivity", "method": {"name": "Christoffel's equation for sound, starting from the crystal as relaxed in r²SCAN+rVV10", "program": "dft", "run_in": "r²SCAN+rVV10", "by_quantity": ["Debye temperature, longitudinal speed of sound, transverse speed of sound: r²SCAN+rVV10, from the elastic constants"], "in_general": "The elastic constants, from strained cells in the ground state's own method, give the speeds and the Debye temperature. Cahill's model gives the conductivity of a glass, and Slack's formula a rough one for the crystal, with no scattering calculated and the anharmonicity guessed from Poisson's ratio. In our test on 51 measured crystals, with r²SCAN's elastic constants, Slack's was typically off by a factor of 2.6, either way. The ground state's own program gives the stresses. Our own scripts fit the elastic constants to them, and apply the published formulas."}, "values": {"longitudinal_sound_speed_of_a_polycrystal_in_km/s": 2.96, "shear_sound_speed_of_a_polycrystal_in_km/s": 1.25, "Debye_mean_of_the_sound_speeds_in_km/s": 1.39, "highest_sound_speed_in_any_direction_in_km/s": 3.16, "lowest_sound_speed_in_any_direction_in_km/s": 0.89, "acoustic_impedance_of_a_polycrystal_in_MRayl": 23.7, "Debye_temperature_from_the_elastic_constants_in_K": 135, "least_lattice_thermal_conductivity_at_300_K_by_Cahill's_model_in_W/(m_K)": 0.31, "lattice_thermal_conductivity_at_300_K_by_Slack's_formula_in_W/(m_K)": null}, "structure": {"cell": {"a": 6.144}, "sites": [["Hg", "4a", 0, 0, 0], ["Se", "4c", 0.25, 0.25, 0.25]], "relaxed_in": "r²SCAN+rVV10", "starting_structure": "a measured one from the Crystallography Open Database"}, "notes_on_the_results": {"notes": ["Sound, from the elastic constants by the DFT code's r²SCAN+rVV10: in a polycrystal 2.96 km/s lengthwise and 1.25 in shear, from a bulk modulus of 53.4 GPa, a shear modulus of 12.6 GPa and a density of 8.00 g/cm³. Its acoustic impedance is 23.7 MRayl.", "The three waves' speeds in km/s are 2.78, 1.58 and 1.58 along a. Over all directions they range from 0.89 to 3.16.", "Debye temperature: 135 K, from a mean speed of 1.39 km/s, which is over the single crystal's directions and weights the slowest waves most.", "Cahill's model gives 0.31 W/(m K) at 300 K for the conductivity that its lattice would have as a glass, which is roughly the least that it could have.", "In r²SCAN+rVV10 it is a metal, whose electrons carry and scatter heat, so Slack's estimate is left out."]}, "run_times": {"this_calculation": ["r²SCAN+rVV10 relaxation in a fixed cell for the elastic constants, 2 runs (2 atoms, 19×19×19 k-mesh, 3 steps): 44 to 92 s each on 16 vCPUs (Intel Xeon)."]}}